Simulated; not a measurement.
{"guest": "Ge", "face": "θ-CuAl₂(001)", "about": "Ge in place of Al, from the face inwards. That bears on whether it gathers at the face of a growing film of CuAl2, or is buried in it. The face was cut from the crystal with a = 6.04, c = 4.87 Å, with Al outermost.", "method": "Plane-wave PAW DFT in VASP 6.6.1, with its usual datasets at 450 eV. rev-vdW-DF2 made the structures, from the proposals of the learned potential PET-MAD. RPBE, BEEF-vdW and r²SCAN+rVV10 are single points on those, with all lengths scaled to each one's own lattice. The face is an ideal one, in a small cell with no other defect, and energies are electronic unless they say otherwise. The slab is Al48Cu20, 11.9 Å thick with its lowest 24 atoms held, in a cell of 0.73 nm² by 25.7 Å. Its k-mesh is 3×3 for structures and 4×4 shifted for energies, which are extrapolated from a Gaussian smearing of 0.2 eV, and have a dipole correction. The slab's runs have no spin, and each state was tested for a magnet from one start in rev-vdW-DF2. Against rev-vdW-DF2's, lengths are +1.1% in RPBE, +0.4% in BEEF-vdW, -1.1% in r²SCAN+rVV10. The guest is counted from solid Ge, and the atom that it replaces from solid Al, which needn't be in equilibrium with this compound.", "search": "One Al atom was replaced in each of 3 of its planes. At each site, PET-MAD relaxed 32 starts up to 1.5 Å off the site, and DFT the lowest one or two that stayed within 2.4 Å of it and left the other atoms on theirs. Any structure in which whole planes of the film had slid was set aside, even if lower, since these values are for the unfaulted film. The guest may be lower between the atoms, on top of the face, or where a neighbour has filled the site, none of which is sought here, and nor is any barrier.", "known_errors": ["Our check against measurements, mostly quoted ones, had only lone atoms in pure metals, with no halogen and only two on a lattice site. It added the interstitials' zero-point energies. For the deepest H's energy against the enthalpy of solution in the bulk, in 14 cases (H), rev-vdW-DF2 was off by a mean 0.11 eV (24% of their mean size), and by 21% in the changes between them, which met our mark. The first figure is 42% in RPBE, 52% in BEEF-vdW and 23% in r²SCAN+rVV10. For the face's state against the deepest, beside the enthalpy of segregation, in 15 cases (C, S, Si and H), rev-vdW-DF2 was off by a mean 0.29 eV (23% of their mean size), and by 56% in the changes between them, which missed our mark. The first figure is 25% in RPBE, 25% in BEEF-vdW and 30% in r²SCAN+rVV10. Those on a lattice site were off by 0.70 eV (50%) and 0.75 eV (79%), against measurements that we had marked beforehand as weak.", "In random samples, the differences between a case's states and tops moved by a mean 0.01 eV (1% of their mean size) and at most 0.10 eV, in 174 cases, with two more k-points each way in rev-vdW-DF2. Lone atoms' formation energies then moved by a mean 0.01 eV (1% of their mean size) and at most 0.14 eV, in 171 cases. The Bader charges' grid wasn't tested.", "Our DFT code, a second code with its own datasets, differed on the energies between states and tops by a mean 0.02 eV (1% of their mean size) and at most 0.14 eV, in 122 cases, and in r²SCAN+rVV10 by a mean 0.02 eV (1% of their mean size) and at most 0.15 eV, in 122 cases. It didn't repeat the formation energies.", "On lattice sites, a larger slab moved those differences in rev-vdW-DF2 by a mean 0.11 eV (13% of their mean size) and at most 0.53 eV, in 18 cases, and the formation energies by a mean 0.09 eV (5% of their mean size) and at most 0.59 eV, in 20 cases.", "Between the atoms, a larger slab moved those differences in rev-vdW-DF2 by a mean 0.08 eV (4% of their mean size) and at most 0.37 eV, in 9 cases, and the formation energies by a mean 0.05 eV (4% of their mean size) and at most 0.20 eV, in 9 cases.", "With three times the starts, on the same potential, 1 of 119 states and 1 of 15 tops were new or over 0.05 eV lower."], "sites": [{"site_under_the_outermost_atoms_Å": 0.0, "the_guest_lies": "in the site", "formation_energy_eV": {"rev-vdW-DF2": 0.07, "RPBE": 0.04, "BEEF-vdW": 0.02, "r²SCAN+rVV10": 0.12, "range": "0.10 eV, of values near zero", "signs": "too near zero to tell"}, "energy_over_that_at_4.7_Å_eV": {"rev-vdW-DF2": -0.4, "RPBE": -0.46, "BEEF-vdW": -0.5, "r²SCAN+rVV10": -0.48, "range": "0.10 eV, 22% of their mean size", "signs": "agree"}, "in_rev-vdW-DF2": {"move_off_the_site_Å": 0.23, "height_over_the_clean_face's_outermost_atoms_Å": -0.09, "nearest_neighbours_Å": {"Cu": [2.51, 2.51], "Al": [2.59, 2.82, 2.83, 2.84]}, "bader_charge_e": -0.63, "largest_move_of_a_film_atom_Å": 0.18, "it_and_its_neighbours_Å": "Ge 0.00 0.00 -0.09; Cu -1.02 2.13 -0.94; Cu -1.02 -2.13 -0.94; Al 2.59 0.00 0.00; Al -1.80 0.00 -2.26; Al 1.12 1.37 -2.31; Al 1.12 -1.37 -2.31"}}, {"site_under_the_outermost_atoms_Å": 2.3, "the_guest_lies": "in the site", "formation_energy_eV": {"rev-vdW-DF2": 0.5, "RPBE": 0.54, "BEEF-vdW": 0.56, "r²SCAN+rVV10": 0.66, "range": "0.16 eV, 28% of their mean size", "signs": "agree"}, "energy_over_that_at_4.7_Å_eV": {"rev-vdW-DF2": 0.03, "RPBE": 0.04, "BEEF-vdW": 0.03, "r²SCAN+rVV10": 0.06, "range": "0.03 eV, of values near zero", "signs": "too near zero to tell"}, "in_rev-vdW-DF2": {"move_off_the_site_Å": 0.04, "height_over_the_clean_face's_outermost_atoms_Å": -2.28, "nearest_neighbours_Å": {"Cu": [2.58, 2.58, 2.69, 2.69], "Al": [2.64, 2.82, 2.93, 3.0, 3.02, 3.09, 3.09]}, "bader_charge_e": -0.62, "largest_move_of_a_film_atom_Å": 0.13, "it_and_its_neighbours_Å": "Ge 0.00 0.00 -2.28; Cu -0.85 -2.14 -3.44; Cu -0.85 2.14 -3.44; Al 2.64 0.00 -2.28; Cu -0.86 -2.16 -0.94; Cu -0.86 2.16 -0.93; Al -1.62 0.00 0.03; Al -1.64 0.00 -4.70; Al 1.26 1.34 0.09; Al 1.26 -1.37 0.09; Al 1.30 -1.36 -4.73; Al 1.30 1.37 -4.73"}}, {"site_under_the_outermost_atoms_Å": 4.7, "the_guest_lies": "in the site", "formation_energy_eV": {"rev-vdW-DF2": 0.47, "RPBE": 0.5, "BEEF-vdW": 0.53, "r²SCAN+rVV10": 0.6, "range": "0.13 eV, 25% of their mean size", "signs": "agree"}, "in_rev-vdW-DF2": {"move_off_the_site_Å": 0.07, "height_over_the_clean_face's_outermost_atoms_Å": -4.71, "nearest_neighbours_Å": {"Cu": [2.59, 2.59, 2.63, 2.63], "Al": [2.63, 2.88, 2.93, 3.06, 3.06, 3.11, 3.11]}, "bader_charge_e": -0.56, "largest_move_of_a_film_atom_Å": 0.07, "it_and_its_neighbours_Å": "Ge 0.00 0.00 -4.71; Cu 0.85 -2.15 -5.88; Cu 0.85 2.15 -5.88; Al -2.63 0.00 -4.68; Cu 0.85 2.14 -3.45; Cu 0.85 -2.14 -3.45; Al 1.63 0.00 -7.08; Al 1.64 0.00 -2.28; Al -1.29 -1.37 -7.12; Al -1.29 1.38 -7.12; Al -1.29 -1.36 -2.23; Al -1.29 1.36 -2.23"}}], "doubts": ["Some of these results are doubtful; see the notes after them."], "notes_on_the_results": {"doubts": ["The state at 4.7 Å wasn't fully relaxed, and has a force of 0.04 eV/Å.", "The state at 4.7 Å may be a magnet, as its test with spin gave no usable energy."]}, "run_times": ["a search with the learned potential PET-MAD, 4 runs (68 atoms): 51 to 75 s each on 16 vCPUs (AMD EPYC, Intel Xeon).", "rev-vdW-DF2 single point on a slab in our DFT code, 4 runs (68 atoms): 86 to 111 s each on 16 vCPUs (Intel Xeon).", "r²SCAN+rVV10 single point on a slab in our DFT code, 4 runs (68 atoms): 229 to 320 s each on 16 vCPUs (Intel Xeon)."]}